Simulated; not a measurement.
{"formula": "CaCuAl3", "space_group": "Pnma", "property": "optical response and colour of a metal", "method": {"name": "r²SCAN", "program": "dft", "known_error": "In our tests on 21 metals, its reflectance near 633 nm missed the measured one by 4 percentage points in the median, but by 19 to 28 in copper, TiN and AuAl₂, and in an earlier test by 38 in VN."}, "notes": ["The spectrum is that of independent particles, without local fields or spin–orbit coupling. The free electrons' damping isn't calculated, but taken as 0.1 eV. The transitions between bands are smeared by 0.1 eV, and their lifetimes, which would smooth peaks and dips, are left out.", "A reflectance is a flat surface's at normal incidence, and the colour is that of its mirror reflection in daylight. They and ε are means over polarisations. The film is free-standing and has that mean ε, and the sunlight is AM1.5G. The sphere is far smaller than the wavelength, and a value for a range is a mean over photon energy.", "r²SCAN puts the filled d bands of Cu too high, so any transitions from them begin too low, in a true metal by some tenths of an eV.", "The lowest plasmon is taken as the first energy at which ε₁ rises through zero with an ε₂ under 2, or under 5 if that zero is sharp. The strongest peak of energy loss can lie far higher. Over 8 eV ε₁ often grazes zero, so the plasmon can be many eV wide, and another zero could have counted. Its energy hasn't been tested against measurement."], "values": {"unscreened_plasma_energy_of_free_electrons_eV": 4.16, "least_unscreened_plasma_energy_over_polarisations_eV": 2.18, "polarisation_of_plasmon_and_onset": "along b", "lowest_plasmon_eV": 13.98, "interband_onset_eV": null, "reflectance_percent": {"450 nm": 66, "550 nm": 63, "633 nm": 60, "650 nm": 60}, "permittivity_at_633_nm": {"ε1": 0.85, "ε2": 32}, "interband_ε2": {"0.5 eV": 41, "0.75 eV": 45, "1 eV": 31, "1.25 eV": 27, "1.5 eV": 34, "2 eV": 32, "3 eV": 16, "5 eV": 4.7}, "colour_CIELAB": {"L*": 83, "a*": -1, "b*": -2, "C*": 3}, "sunlight_absorbed_by_an_opaque_piece_percent": 37, "daylight_through_a_10_nm_film_percent": 13, "width_of_hyperbolic_range_eV": 0.0, "absorption_of_a_small_sphere_in_water_um2_per_um3": {"400 to 700 nm": 9.9, "700 to 1350 nm": 4.4}, "mean_interband_ε2_from_800_to_2500_nm": 36}, "structure": {"cell": {"a": 8.18, "b": 4.053, "c": 11.082}, "sites": [["Ca", "4c", 0.1809, 0.25, 0.0014], ["Cu", "4c", 0.1159, 0.25, 0.3657], ["Al", "4c", 0.0593, 0.25, 0.5893], ["Al", "4c", 0.3548, 0.25, 0.7225], ["Al", "4c", 0.3927, 0.25, 0.2784]], "relaxed_in": "r²SCAN", "starting_structure": "a calculated one from the Alexandria database"}, "ground_state": {"method": "r²SCAN", "program": "dft", "energy_above_hull_meV_per_atom": 23, "magnetic_order": "none"}, "notes_on_the_results": {"notes": ["The free electrons' plasma energy is 4.16 eV (3.7 along a, 5.8 along b and 2.2 along c). The plasmon is given for light polarised along b, where the crystal conducts best. That polarisation's ε₁ first rises through zero at 1.34 eV, but with an ε₂ of 14 that is too damped to count as a plasmon. The lowest zero that is sharp, or has little loss, is the plasmon at 13.98 eV.", "Up to 8 eV, the mean ε₂ of the transitions between bands has local peaks of 46 at 0.7 eV and 35 at 1.6 eV. For light polarised along b, the ε₂ of the transitions between bands is already over 1 at 0.3 eV, the lowest energy that is looked at, so no onset is given. A clear window, in which it stays under 1 just above the plasmon, is looked for only where the plasmon lies under 5 eV.", "At 633 nm, by axis, ε is −4.5 + 42i along a, 8.3 + 24i along b and −1.3 + 31i along c. Depending on the polarisation, it reflects 66% along a, 53% along b and 61% along c, a contrast of 14 points by the unrounded values.", "The absorption of a small sphere of it in water has no strong, clear peak between 0.5 and 5 eV, but rises to 102 μm² per μm³ by 5 eV. The sphere's plasmon needs ε₁ near −3.5 and a small ε₂.", "From 0.3 eV, the lowest energy that is looked at, to 1.34 eV, ε₁ is negative for one polarisation and positive for another, and that is the widest of several such stretches. But to count as hyperbolic it has to be larger in size than ε₂ in both, and no such range is 0.05 eV wide. Within that stretch it comes nearest at 0.44 eV, where ε is −5.1 + 53i along a, −151 + 67i along b and 42 + 44i along c."]}, "run_times": {"this_property": ["r²SCAN single point with independent-particle optics (20 atoms, 168 k-points, 84-point k-mesh for the optics, 207 bands, k·p interpolation between the k-points): 85 s on 16 vCPUs (Intel Xeon)."]}}